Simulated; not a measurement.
{"formula": "V12Al3Sn", "space_group": "Pmmm", "property": "electric field gradients and quadrupole couplings", "method": {"name": "r²SCAN", "program": "dft", "known_error": "In our tests on 74 crystals, none a known magnet or with a U, 83 quadrupole couplings lay typically 10% from the measured ones, but small ones can be far off, and in four salts with nearly degenerate d orbitals Fe's Mössbauer splittings were mostly 1.6 to 3 times too large."}, "notes": ["The gradients are for atoms at rest. Vzz is the tensor's principal value of largest size. A coupling is the size of eQVzz/h, for the isotope's tabulated quadrupole moment Q (Stone, IAEA, INDC(NDS)-0833, 2021). A site's number counts its element's sites in the structure's order.", "Spin–orbit coupling is left out, which can move the gradients at and beside Sn. In our tests it moved some heavy elements' by next to nothing, and Bi's in Bi₂Se₃ by over half.", "The gradients are those of the magnetic state, whose order, uneven filling of the orbitals or slight distortion can give a site a gradient or an asymmetry that the structure's symmetry forbids. Where it makes a site's atoms differ, the largest is given. An NQR line leaves out the hyperfine field of that order, which would split it.", "The remaining notes are on the crystal's structure and ground state.", "r²SCAN can give a metal moments that are too large, or that the real one lacks, and can choose the wrong order."], "caution": "Some of these results are doubtful; see the notes after them.", "values": {"sites": {"V1": {"Vzz_1e21_V_per_m2": 2.25, "asymmetry": 0.33, "isotope": "51V", "quadrupole_coupling_size_MHz": 2.83, "highest_NQR_line_MHz": 0.599}, "V2": {"Vzz_1e21_V_per_m2": -2.11, "asymmetry": 0.39, "isotope": "51V", "quadrupole_coupling_size_MHz": 2.66, "highest_NQR_line_MHz": 0.561}, "V3": {"Vzz_1e21_V_per_m2": 3.9, "asymmetry": 0.22, "isotope": "51V", "quadrupole_coupling_size_MHz": 4.9, "highest_NQR_line_MHz": 1.05}, "V4": {"Vzz_1e21_V_per_m2": -2.12, "asymmetry": 0.18, "isotope": "51V", "quadrupole_coupling_size_MHz": 2.67, "highest_NQR_line_MHz": 0.57}, "V5": {"Vzz_1e21_V_per_m2": 1.68, "asymmetry": 0.67, "isotope": "51V", "quadrupole_coupling_size_MHz": 2.11, "highest_NQR_line_MHz": 0.431}, "Al1": {"Vzz_1e21_V_per_m2": 0.4, "asymmetry": 0.46, "Vzz_axis": "along a", "isotope": "27Al", "quadrupole_coupling_size_MHz": 1.42, "highest_NQR_line_MHz": 0.409}, "Al2": {"Vzz_1e21_V_per_m2": -0.19, "asymmetry": 0.63, "Vzz_axis": "at 24° to its shortest bond (to V)", "isotope": "27Al", "quadrupole_coupling_size_MHz": 0.667, "highest_NQR_line_MHz": 0.187}, "Sn": {"Vzz_1e21_V_per_m2": 2.21, "asymmetry": 0.37}}}, "structure": {"cell": {"a": 4.873, "b": 4.867, "c": 9.644}, "sites": [["V", "2i", 0.2603, 0, 0], ["V", "2j", 0.2401, 0, 0.5], ["V", "2r", 0, 0.5, 0.1248], ["V", "2r", 0, 0.5, 0.3687], ["V", "4v", 0.5, 0.2397, 0.2419], ["Al", "1f", 0.5, 0.5, 0], ["Al", "2q", 0, 0, 0.2494], ["Sn", "1h", 0.5, 0.5, 0.5]], "relaxed_in": "r²SCAN", "starting_structure": "a calculated one from the Alexandria database"}, "ground_state": {"method": "r²SCAN", "program": "dft", "energy_above_hull_meV_per_atom": 86, "magnetic_order": "antiferromagnetic"}, "notes_on_the_results": {"notes": ["By Löwdin's projections, Al1's p orbital along the axis of Vzz holds 0.94 electrons, and the two across it 0.94 each on average; Al2's p orbital along the axis of Vzz holds 0.95 electrons, and the two across it 0.94 each on average. These counts move charge from anions to cations, so they compare only between sites with like neighbours, and to about 0.03 electron. In our tests an imbalance of under 0.2 electron followed the gradient poorly.", "At V1, V2, V3, V4, V5 and Sn, a coarser mesh of k-points may change the gradient by up to a quarter, or by 0.04 × 10²¹ V/m² where it is small.", "The remaining notes are on the crystal's structure and ground state.", "In its magnetic order, a distortion shifts atoms by up to 0.02 Å, which is averaged out in the structure that is given."]}, "run_times": {"this_property": ["r²SCAN single point with electric field gradients, 2 runs (32 atoms, spin-polarised): 3.4 min (108 k-points) and 4.5 min (224 k-points) on 16 vCPUs.", "r²SCAN single point (32 atoms, 192 k-points, spin-polarised): 4.2 min on 16 vCPUs (AMD EPYC).", "Together these used 3.2 vCPU-hours."]}}